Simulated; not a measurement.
{"formula": "Cu4OF5", "space_group": "P2/c", "property": "magnetic ground state among collinear orders", "method": {"name": "r²SCAN+U (U = 3 eV on Cu)", "program": "dft", "known_error": "It can choose the wrong order, or give one to a crystal that really has none, and on three antiferromagnets of divalent Cu in our tests, r²SCAN with a U made the strongest coupling 1.3 to 1.9 times the measured one. Its competing phases and elements may have used any of our builds. Put on one zero, their energies agreed within 0.13 meV per atom in nine of ten, but about one magnetic run in fifty ended in another state."}, "notes": ["The moments are spins alone, and a site's is that within a sphere whose radius is about 0.4 of its atom's shortest bond.", "A label such as Cu2 counts that element's sites, in the structure's order.", "In our tests on five chlorides and bromides, the gap in r²SCAN with a U was up to 1.5 eV too narrow. We have tested no fluoride, whose gap may be several eV too narrow.", "With a U, an order of the d orbitals can distort a crystal far more than it really does."], "caution": "Some of these results are doubtful; see the notes after them.", "values": {"magnetic_order": "antiferromagnetic", "kind_of_order_is_decided_in_this_method": false, "net_moment_μB_per_formula_unit": 0.0, "site_moments_μB": {"Cu2": [0.66, -0.66], "Cu1": [0.49, -0.49, 0.46, -0.46], "O": [0.28, -0.28], "F2": [0.07, -0.07], "F3": [0.09, -0.09]}, "list_of_orders": [{"order": "the ground state's order (spins opposed in none of the Cu1–Cu1 pairs at 2.90 Å, none of the Cu1–Cu2 pairs at 2.94 Å, none of the Cu1–Cu1 pairs at 3.21 Å, all of the other Cu2–Cu2 pairs at 3.28 Å, all of the Cu1–Cu2 pairs at 3.69 Å, none at 3.72 Å and none at 3.90 Å)", "energy_meV_per_magnetic_atom": -0.2}, {"order": "parallel spins", "energy_meV_per_magnetic_atom": 0}, {"order": "spins opposed in all of the Cu1–Cu1 pairs at 2.90 Å, none of the Cu1–Cu2 pairs at 2.94 Å, none of the Cu1–Cu1 pairs at 3.21 Å, none of the other Cu2–Cu2 pairs at 3.28 Å, all of the Cu1–Cu2 pairs at 3.69 Å, all at 3.72 Å and none at 3.90 Å", "energy_meV_per_magnetic_atom": 6.7}, {"order": "spins opposed in none of the Cu1–Cu1 pairs at 2.90 Å, all of the Cu1–Cu2 pairs at 2.94 Å, none of the Cu1–Cu1 pairs at 3.21 Å, none of the other Cu2–Cu2 pairs at 3.28 Å, all of the Cu1–Cu2 pairs at 3.69 Å, all at 3.72 Å and all at 3.90 Å", "energy_meV_per_magnetic_atom": 40}]}, "structure": {"cell": {"a": 6.716, "b": 5.046, "c": 8.846, "beta": 129.71}, "sites": [["Cu", "4g", 0.2308, 0.0497, 0.4553], ["Cu", "4g", 0.2343, 0.4896, 0.2382], ["O", "2e", 0, 0.3009, 0.25], ["F", "2f", 0.5, 0.6768, 0.25], ["F", "4g", 0.0025, 0.2334, 0.931], ["F", "4g", 0.4927, 0.2199, 0.4203]], "relaxed_in": "r²SCAN+U (U = 3 eV on Cu)", "starting_structure": "a calculated one from the Alexandria database"}, "ground_state": {"method": "r²SCAN+U", "program": "dft", "energy_above_hull_meV_per_atom": 81}, "notes_on_the_results": {"notes": ["By their coarse meshes of k-points, the list's energies can be several meV off.", "The crystal's relaxation began in space group Pmmn with 20 atoms in the primitive cell, and didn't keep that symmetry.", "The magnetic order is undecided, since the lowest states are too close to rank with confidence. One of them has a net moment of 3.0 μB per formula unit, and the values are for another. Spins are parallel out to 3.21 Å, and opposed in half of the Cu2–Cu2 pairs at 3.28 Å and in none of the Cu1–Cu2 pairs at 3.28 Å. The spins form (1 0 −2) layers 1.9 to 2.5 Å apart, two up and two down. The pairs that F bridges at over 140° are Cu–F–Cu at 3.72 Å (143°) and 3.90 Å (162 to 163°), all parallel.", "This is the lowest state found from 82 collinear starts. The list's distances and energies, per Cu, are from rougher runs with fewer k-points, on one structure close to the final one. With the two compared states relaxed and with the full k-points, this state lies 0.2 meV per Cu below parallel spins. The list leaves out further states, from +7.5 up.", "Parallel spins gain 64 meV per Cu by a distortion that changes the crystal's symmetry, to which an opposed order led, and the comparison allows for that.", "The electrons with a U may settle in several states, and this is the lowest that a search found in this cell. The orbitals with a U have less symmetry than the starting structure, and the atoms were free to follow."]}}